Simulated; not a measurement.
{"formula": "Mn2GaCr3Se8", "space_group": "R-3m", "property": "band gap and magnetic moments under pressure", "method": {"name": "r²SCAN, from cells of slightly less and more volume with the shape and atoms relaxed, at 0 K", "program": "dft", "known_error": "In our tests of r²SCAN on nine mostly stiff crystals without moments, the gap's dE/d ln V was on average 1.0 eV from the measured one and its dE/dP 7 meV per GPa, though a soft crystal's error per GPa can be many times that, and those tests say nothing of a magnet's slopes."}, "notes": ["The remaining notes are on the crystal's structure and ground state.", "r²SCAN can choose the wrong magnetic order, or give one to a crystal that really has none."], "caution": "Some of these results are doubtful; see the notes after them.", "structure": {"cell": {"a": 7.552, "c": 18.51}, "sites": [["Mn", "6c", 0, 0, 0.3757], ["Ga", "3a", 0, 0, 0], ["Cr", "9d", 0.5, 0, 0.5], ["Se", "6c", 0, 0, 0.2387], ["Se", "18h", 0.1536, 0.8464, 0.0881]], "relaxed_in": "r²SCAN", "starting_structure": "a calculated one, made by putting other elements into a structure from the Materials Project or the Crystallography Open Database and relaxing it with the learned potential PET-OMat"}, "values": {"gap_slope_with_pressure_meV_per_GPa": -8.8, "gap_slope_with_log_volume_eV": 0.63, "least_direct_gap_slope_with_log_volume_eV": 0.63, "log_moment_slope_with_log_volume": 0.34, "hydrostatic_bulk_modulus_GPa": 72.0}, "ground_state": {"method": "r²SCAN", "program": "dft", "energy_above_hull_meV_per_atom": 32, "band_gap_eV": 0.63, "magnetic_order": "antiferromagnetic"}, "notes_on_the_results": {"notes": ["With 2% less and more volume (steps of 0.02 in ln V), and the shape and atoms relaxed, in the same magnetic order, the pressure changes by +1.50 and −1.38 GPa, which is a bulk modulus of 72.0 GPa. Each 1% of volume changes a by 0.34% and c by 0.33%.", "The r²SCAN gap changes by −15 meV when squeezed and by +11 meV when stretched, so dE/d ln V is 0.63 eV and dE/dP is −8.8 meV per GPa.", "The gap stays direct, so the least direct gap has nearly the same slope.", "The integral of the spin density's size, which is 1.45 μB per atom, changes by −0.67% when squeezed and by +0.67% when stretched, so d ln m/d ln V is 0.34.", "A slope of under 1 eV in the volume is within the method's error, so even its sign is unsure.", "The remaining notes are on the crystal's structure and ground state.", "Without a U, the gap in r²SCAN of a compound with moments on an open d shell can be several times too narrow."]}, "run_times": {"this_property": ["r²SCAN relaxation in a fixed cell, 5 runs (28 atoms, 64 k-points, spin-polarised): from 22 s (1 step) to 42 s (4 steps) on 16 vCPUs (AMD EPYC), summing to 2.5 min.", "r²SCAN single point with band energies, 3 runs (28 atoms, 64 k-points, bands at 8 k-points, spin-polarised): 17 to 23 s each on 16 vCPUs (AMD EPYC), summing to 60 s.", "Together these used 57 vCPU-minutes."]}}